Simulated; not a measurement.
{"material": "amorphous SiO₂/largely crystalline HfO₂ with an oxide layer of 75% W and 25% Lu", "family": "dipole layers between amorphous silica and largely crystalline hafnia", "design": {"dopant": "Lu", "codopant": "W", "share": 75}, "added_cations_1e14_per_cm2": {"Lu": 1.81, "W": 5.44}, "method": "Learned potentials made this structure. NEP89 quenched the two films, and PET-MAD relaxed them, and then, with every mass set to 25 u, melted the middle of the stack at 5000 K, held it at 3200 K for 4.5 ps, cooled it to 1400 K in 9 ps and then to 100 K, and relaxed it. r²SCAN at 500 eV (PAW, Γ point, dipole correction) then relaxed it for up to 12 steps, towards 0.12 eV/Å. Atoms tagged 0 stayed where the potentials put them, and those tagged 2 moved as one body. The undoped stacks' and crystalline oxides' values were calculated beforehand in the DFT code, with the same PAW files. A threshold shift is the vacuum step of a blank, which is the same stack with a layer of HfO₂, less this stack's.", "check_against_measurements": "This method missed its check: for six elements, differences between mean shifts were 0.32 V off, where 0.25 was allowed and predicting no change gives 0.44. That supports a large change's direction, and not its size. The other quantities are unchecked. No measured shift was compared for Lu. No measured shift was compared for W.", "limits": "There is no silicon channel, gate metal or fixed charge, and the layer was put at the interface by hand. The potentials have no explicit long-range electrostatics. PET-MAD's energies favour large dipoles more than r²SCAN's do, so it probably exaggerates differences between layers. The slab's free faces can set its gap. The melt's height is fixed by an assumed volume for each oxide, which the added thickness mostly repeats.", "note": "This is one small glass. Its step scatters from glass to glass by 0.6 to 1.2 V, depending on the layer, so only the mean of many is a prediction. A state's shares are as the DFT code divides it among the atoms, and another division would give other shares.", "zero_of_the_shifts": "The blank only adds HfO₂ to HfO₂, which should shift nothing, yet its vacuum step lies 0.26 ± 0.05 V from that of the stack with no layer, for an unknown cause. So the zero of these shifts is unsure by about that much, and those from the blank were mostly more negative than the measured ones. This layer's mean shift is negative from the blank and positive from the stack with no layer, so the calculation doesn't show which way it moves a threshold.", "threshold_shift_of_all_cells_V": {"mean": -0.038, "standard_error": 0.074, "cells": 126, "mean_from_the_stack_with_no_layer": 0.243}, "r2SCAN": {"vacuum_step_hafnia_less_silica_eV": -1.739, "slab_gap_eV": 3.045, "highest_filled_state_shares": {"O": 0.93, "Si": 0.0, "Hf": 0.04, "W": 0.0, "Lu": 0.03}, "lowest_empty_state_shares": {"O": 0.39, "Si": 0.0, "Hf": 0.02, "W": 0.58, "Lu": 0.01}, "threshold_shift_V": 0.855, "largest_force_left_eV_per_angstrom": 0.075, "dopants": {"Lu": {"effective_coordination_number": 5.81, "oxygen_bond_angstrom": 2.207, "share_of_its_oxygens_on_Si": 0.08, "share_of_its_oxygens_on_Hf": 0.5}, "W": {"effective_coordination_number": 4.42, "oxygen_bond_angstrom": 1.822, "share_of_its_oxygens_on_Si": 0.0, "share_of_its_oxygens_on_Hf": 0.56}}, "Si_O_Si_bridges": 47, "oxygens_on_one_Si": 2, "O_O_bonds": 0}, "structure_from_the_learned_potentials": {"cell_angstrom": [10.5, 10.5, 30.0], "elements": "O Si O O O O Si O O O Si O O Si O O Si Si Si O O Si O O O Si Si O Si O O O Si O O Si Si O O Si O Si O Si O O O O Si Si O O Si O O Si O O Si O O O O O O O Si O O O Si O O O Hf O O O O O Hf O O Hf O O Hf O O O Hf O O O Hf O O O Hf O Hf O O O O O O O O O O O Hf O O Hf Hf Hf O O Hf O O Hf Hf Hf Hf Hf Hf Hf O O O Hf Hf Hf O O O O O O Hf O O W W O O O O O O O O W O Lu O O W Lu O O O W O O O O O W O", "tags": "01001000101100110111010010110011010010011000100000010010000101110110111111221222111211221221211221211122211212222211212222212122211111112111121211111111111111111111111111111", "positions_angstrom": [[7.891, 5.193, 6.227], [9.373, 1.744, 10.28], [6.822, 0.282, 7.957], [1.609, 0.13, 7.908], [1.744, 2.139, 10.115], [0.536, 1.276, 5.786], [8.693, 3.921, 6.892], [8.406, 7.182, 7.929], [3.572, 9.23, 11.779], [0.491, 7.145, 7.821], [8.805, 4.629, 10.016], [7.837, 1.713, 9.772], [2.058, 3.404, 5.278], [9.74, 7.282, 8.867], [9.592, 6.088, 10.023], [7.1, 8.833, 9.738], [4.563, 2.6, 8.166], [2.523, 8.066, 11.352], [3.41, 5.224, 12.554], [7.259, 4.744, 10.554], [5.439, 8.671, 7.66], [10.06, 9.304, 11.078], [3.94, 5.146, 5.139], [1.858, 6.798, 5.548], [2.7, 3.969, 11.772], [4.308, 0.776, 5.837], [5.978, 5.696, 10.94], [1.021, 8.734, 11.567], [6.03, 9.64, 8.811], [7.02, 7.79, 5.754], [6.228, 9.477, 12.117], [4.888, 1.098, 12.381], [7.302, 1.797, 8.223], [9.93, 8.735, 9.553], [4.41, 7.724, 5.393], [0.564, 7.515, 6.225], [7.23, 8.498, 11.326], [9.622, 7.086, 5.597], [4.414, 2.258, 5.089], [2.709, 3.481, 10.237], [9.85, 0.455, 11.198], [1.221, 1.483, 8.71], [6.127, 2.892, 8.264], [3.434, 6.524, 5.875], [4.996, 5.129, 12.126], [3.928, 3.719, 7.211], [5.436, 10.142, 5.48], [4.317, 1.161, 7.429], [8.194, 6.815, 6.348], [3.628, 3.622, 5.622], [8.135, 2.38, 6.939], [2.767, 6.698, 12.239], [0.884, 2.815, 6.207], [3.536, 6.479, 7.484], [10.129, 1.412, 8.887], [1.424, 10.497, 6.286], [8.848, 4.271, 8.452], [2.868, 0.084, 5.549], [5.616, 8.594, 6.044], [9.557, 3.335, 10.756], [0.703, 9.109, 5.967], [6.7, 6.998, 11.55], [2.53, 4.895, 9.413], [5.003, 10.301, 9.899], [10.112, 3.799, 6.118], [4.072, 2.805, 9.678], [3.448, 6.218, 9.08], [1.507, 2.741, 7.723], [4.973, 5.988, 9.679], [8.766, 8.669, 11.849], [4.869, 10.219, 11.556], [2.793, 7.532, 9.821], [9.565, 10.442, 17.254], [4.742, 5.677, 19.496], [10.024, 0.541, 23.382], [8.276, 9.925, 23.095], [10.025, 0.773, 21.215], [6.524, 9.603, 24.907], [8.275, 7.201, 22.903], [8.272, 1.952, 22.896], [10.073, 4.684, 19.593], [8.316, 2.631, 13.335], [6.497, 0.895, 21.296], [4.773, 8.455, 24.484], [9.99, 6.044, 21.26], [0.062, 5.264, 17.477], [1.273, 8.457, 24.488], [1.272, 4.678, 23.098], [6.62, 0.582, 17.448], [4.773, 9.926, 23.092], [8.273, 3.202, 24.482], [2.629, 5.432, 17.432], [8.274, 4.676, 23.095], [1.209, 3.465, 19.239], [8.288, 7.457, 20.802], [3.025, 1.91, 24.851], [3.028, 7.161, 24.86], [6.231, 4.262, 17.381], [6.524, 5.79, 23.386], [2.96, 0.753, 21.219], [9.897, 10.192, 19.372], [1.224, 0.544, 19.314], [4.771, 4.678, 23.096], [6.52, 7.162, 24.855], [6.522, 1.91, 24.849], [2.973, 6.053, 21.238], [3.967, 3.094, 18.364], [4.77, 7.202, 22.9], [4.662, 0.788, 19.354], [4.771, 1.952, 22.895], [10.02, 1.909, 24.854], [1.273, 9.927, 23.095], [3.023, 0.541, 23.38], [1.27, 7.204, 22.905], [10.119, 8.583, 20.632], [8.195, 2.272, 20.782], [8.275, 8.454, 24.486], [2.943, 4.724, 19.45], [3.022, 9.603, 24.908], [1.27, 1.954, 22.898], [4.772, 3.202, 24.481], [10.025, 9.601, 24.911], [10.021, 7.159, 24.864], [1.338, 7.457, 20.863], [10.023, 5.792, 23.389], [1.244, 2.078, 20.764], [1.272, 3.205, 24.484], [6.525, 0.539, 23.38], [3.022, 5.793, 23.388], [1.886, 4.78, 15.581], [5.128, 6.26, 15.573], [6.276, 3.339, 20.51], [6.545, 8.498, 21.028], [6.703, 4.971, 19.302], [4.78, 7.366, 20.722], [4.711, 2.105, 20.833], [6.522, 4.351, 24.909], [6.707, 6.016, 21.142], [9.943, 7.707, 17.392], [10.013, 3.278, 21.088], [2.965, 8.601, 20.986], [10.023, 4.35, 24.911], [3.087, 9.973, 19.423], [3.021, 4.351, 24.911], [8.354, 3.682, 19.23], [1.093, 6.809, 17.53], [9.582, 2.606, 14.577], [6.494, 6.831, 17.974], [1.734, 8.285, 18.605], [2.333, 2.838, 16.158], [7.633, 8.907, 16.391], [6.403, 4.0, 14.56], [8.291, 0.865, 19.404], [3.11, 0.354, 17.355], [4.914, 1.904, 15.686], [6.432, 5.202, 15.862], [3.082, 3.302, 20.923], [6.164, 1.914, 13.818], [7.46, 0.429, 14.72], [1.464, 6.825, 15.766], [8.051, 7.522, 17.426], [6.422, 10.069, 19.545], [8.673, 2.257, 16.169], [1.268, 6.036, 19.434], [8.163, 8.745, 18.985], [3.678, 1.981, 16.96], [8.058, 6.16, 16.016], [3.132, 4.894, 14.109], [4.696, 8.702, 19.195], [8.519, 6.205, 19.135], [0.069, 1.253, 14.288], [8.015, 0.428, 16.432], [0.156, 4.082, 14.712]]}, "structure_after_r2SCAN": {"cell_angstrom": [10.5, 10.5, 30.0], "elements": "O Si O O O O Si O O O Si O O Si O O Si Si Si O O Si O O O Si Si O Si O O O Si O O Si Si O O Si O Si O Si O O O O Si Si O O Si O O Si O O Si O O O O O O O Si O O O Si O O O Hf O O O O O Hf O O Hf O O Hf O O O Hf O O O Hf O O O Hf O Hf O O O O O O O O O O O Hf O O Hf Hf Hf O O Hf O O Hf Hf Hf Hf Hf Hf Hf O O O Hf Hf Hf O O O O O O Hf O O W W O O O O O O O O W O Lu O O W Lu O O O W O O O O O W O", "tags": "01001000101100110111010010110011010010011000100000010010000101110110111111221222111211221221211221211122211212222211212222212122211111112111121211111111111111111111111111111", "positions_angstrom": [[7.891, 5.193, 6.227], [9.365, 1.75, 10.28], [6.822, 0.282, 7.957], [1.609, 0.13, 7.908], [1.752, 2.113, 10.114], [0.536, 1.276, 5.786], [8.693, 3.921, 6.892], [8.406, 7.182, 7.929], [3.54, 9.134, 11.756], [0.491, 7.145, 7.821], [8.798, 4.642, 10.012], [7.83, 1.715, 9.773], [2.058, 3.404, 5.278], [9.74, 7.282, 8.867], [9.601, 6.093, 10.022], [7.089, 8.845, 9.751], [4.563, 2.6, 8.166], [2.461, 7.997, 11.346], [3.383, 5.179, 12.536], [7.256, 4.797, 10.554], [5.439, 8.671, 7.66], [10.03, 9.298, 11.081], [3.94, 5.146, 5.139], [1.858, 6.798, 5.548], [2.684, 3.932, 11.747], [4.308, 0.776, 5.837], [5.954, 5.72, 10.945], [0.974, 8.684, 11.575], [6.03, 9.64, 8.811], [7.02, 7.79, 5.754], [6.18, 9.554, 12.086], [4.677, 1.069, 12.258], [7.302, 1.797, 8.223], [9.9, 8.734, 9.558], [4.41, 7.724, 5.393], [0.564, 7.515, 6.225], [7.19, 8.53, 11.341], [9.622, 7.086, 5.597], [4.414, 2.258, 5.089], [2.712, 3.454, 10.218], [9.842, 0.447, 11.181], [1.221, 1.483, 8.71], [6.127, 2.892, 8.264], [3.434, 6.524, 5.875], [4.968, 5.129, 12.116], [3.928, 3.719, 7.211], [5.436, 10.142, 5.48], [4.317, 1.161, 7.429], [8.194, 6.815, 6.348], [3.628, 3.622, 5.622], [8.135, 2.38, 6.939], [2.706, 6.639, 12.242], [0.884, 2.815, 6.207], [3.536, 6.479, 7.484], [10.127, 1.429, 8.888], [1.424, 10.497, 6.286], [8.848, 4.271, 8.452], [2.868, 0.084, 5.549], [5.616, 8.594, 6.044], [9.542, 3.344, 10.754], [0.703, 9.109, 5.967], [6.627, 7.043, 11.581], [2.535, 4.865, 9.394], [4.935, 10.252, 9.849], [10.112, 3.799, 6.118], [4.081, 2.786, 9.68], [3.433, 6.201, 9.071], [1.507, 2.741, 7.723], [4.959, 6.006, 9.678], [8.723, 8.691, 11.863], [4.767, 10.173, 11.487], [2.731, 7.485, 9.814], [9.41, 10.107, 17.098], [4.527, 5.317, 19.299], [9.807, 0.15, 23.194], [8.06, 9.534, 22.907], [9.827, 0.383, 21.037], [6.308, 9.212, 24.718], [8.058, 6.81, 22.715], [8.055, 1.56, 22.707], [9.858, 4.315, 19.4], [8.246, 2.258, 13.113], [6.284, 0.515, 21.106], [4.557, 8.064, 24.296], [9.771, 5.652, 21.072], [-0.154, 4.935, 17.289], [1.056, 8.066, 24.299], [1.056, 4.287, 22.909], [6.452, 0.288, 17.275], [4.556, 9.534, 22.904], [8.056, 2.811, 24.293], [2.424, 5.076, 17.239], [8.057, 4.285, 22.907], [0.994, 3.105, 19.05], [8.074, 7.076, 20.625], [2.808, 1.519, 24.663], [2.812, 6.77, 24.672], [6.031, 3.947, 17.167], [6.307, 5.399, 23.198], [2.755, 0.372, 21.035], [9.697, 9.81, 19.198], [1.022, 0.168, 19.128], [4.555, 4.286, 22.908], [6.304, 6.771, 24.666], [6.306, 1.519, 24.661], [2.754, 5.669, 21.051], [3.755, 2.743, 18.131], [4.553, 6.811, 22.712], [4.448, 0.419, 19.159], [4.555, 1.56, 22.707], [9.803, 1.518, 24.666], [1.056, 9.535, 22.906], [2.806, 0.15, 23.192], [1.054, 6.813, 22.717], [9.919, 8.191, 20.448], [7.975, 1.902, 20.595], [8.058, 8.063, 24.298], [2.725, 4.36, 19.247], [2.806, 9.212, 24.719], [1.053, 1.562, 22.709], [4.555, 2.811, 24.293], [9.808, 9.21, 24.722], [9.804, 6.768, 24.675], [1.138, 7.083, 20.693], [9.806, 5.401, 23.201], [1.037, 1.7, 20.572], [1.055, 2.813, 24.295], [6.309, 0.148, 23.191], [2.806, 5.401, 23.2], [1.709, 4.476, 15.389], [5.092, 6.009, 15.291], [6.05, 2.96, 20.307], [6.326, 8.116, 20.838], [6.476, 4.588, 19.101], [4.566, 6.997, 20.529], [4.496, 1.718, 20.652], [6.306, 3.959, 24.721], [6.494, 5.631, 20.947], [9.758, 7.405, 17.308], [9.802, 2.889, 20.886], [2.755, 8.231, 20.788], [9.806, 3.958, 24.723], [2.882, 9.604, 19.206], [2.805, 3.959, 24.723], [8.134, 3.32, 19.055], [0.884, 6.474, 17.342], [9.471, 2.268, 14.397], [6.286, 6.487, 17.738], [1.583, 7.924, 18.385], [2.148, 2.518, 15.889], [7.458, 8.59, 16.236], [6.384, 3.724, 14.377], [8.103, 0.503, 19.229], [2.924, 0.038, 17.138], [4.773, 1.608, 15.482], [6.344, 4.924, 15.68], [2.877, 2.924, 20.707], [6.089, 1.65, 13.668], [7.332, 0.097, 14.568], [1.244, 6.526, 15.588], [7.86, 7.19, 17.264], [6.209, 9.706, 19.348], [8.554, 1.926, 15.982], [1.052, 5.684, 19.245], [7.954, 8.386, 18.833], [3.486, 1.66, 16.71], [7.974, 5.869, 15.844], [3.062, 4.768, 14.065], [4.488, 8.325, 18.996], [8.286, 5.844, 18.944], [-0.008, 0.934, 14.135], [7.861, 0.096, 16.278], [-0.001, 3.777, 14.498]]}, "run_times": ["melt and quench of 2 cells with the learned potential PET-MAD, 64 runs (173 atoms): 2,756 to 6,761 s each on 4 vCPUs (AMD EPYC, Intel Xeon).", "r²SCAN relaxation, 127 runs (173 atoms): 136 to 1,190 s each on 16 vCPUs (AMD EPYC, Intel Xeon).", "HSE06 single point, 4 runs (173 atoms): 491 to 932 s each on 16 vCPUs (AMD EPYC, Intel Xeon)."]}